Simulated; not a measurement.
{"material": "MgCu₂ on AlGaSb₂(110)", "family": "metallic compounds on III–V and II–VI semiconductors", "design": {"semiconductor": "AlGaSb2", "face": "(110)", "contact": "MgCu2"}, "name": "MgCu₂ on AlGaSb₂(110)", "semiconductor": "AlGaSb2", "semiconductor_face": "(110)", "contact": "MgCu2", "contact_structure": "relaxed from COD 1524810", "contact_space_group": "Fd-3m", "spin": "none, so any magnetic order is left out", "terminating_element": null, "segregated_element": null, "method": "Periodic cells of alternating semiconductor and contact, each with two interfaces and its own orientation of the contact, which takes the strain. The learned potential PET-MAD chose each cell's endings and arrangement. Our DFT code then relaxed all but the semiconductor's middle in r²SCAN (PAW, 480 eV). A barrier joins r²SCAN's Fermi level to the bulk's HSE06 band edges through the electrostatic potential in that middle, with spin–orbit coupling in the valence edge. It and the interface energy are means of the cell's two interfaces. The interface energy is against the bulk semiconductor and the strained contact, whose strain energy is the learned potential's, at the chemical potentials given, which are in the middle of any range that is left free, and against the pure element for any added atoms. That with no reservoir has each cell at the potentials that favour it least, of those that the two crystals allow with the difference between the two mixed elements held as given. A relaxation has settled once its forces are under 0.12 eV/Å and the next step promises under 0.03 eV, or once they are under 0.35 eV/Å and two steps have gained under 0.03 eV.", "check_against_measurements": {"summary": "This method failed its comparison with measurements on such contacts. Against 47 published barriers of cleanly laid contacts on III–V crystals, nearly all pure metals and two on an antimony-covered face, it was 0.30 eV off (root mean square), and 0.19 eV too low on average. The difference between two contacts on one crystal was 0.22 eV off, which is worse than the 0.17 eV of predicting none, though the difference between two semiconductors under one metal did beat that. These compounds, the ordered alloys and interface energies are unchecked. So these values are this method's, and aren't known to be a real contact's.", "properties": {}}, "notes": ["every interface is clean and at 0 K; the search lets the outer 3 to 4 Å of each crystal mix, which for a reactive metal can take up most or all of the contact, as that may be only 11 Å thick", "the search is short and can miss the lowest arrangement, and the barriers have no image lowering or band bending", "the k-mesh is shifted to leave out the zone's centre, so states at a band's very edge aren't sampled; a negative barrier means that the Fermi level lies in the band, and its size is rough", "VASP supplied the band edges' small steps from the k-mesh to the true extrema, and the spin–orbit shift", "the two mixed elements' chemical potentials differ as the energies of formation of AlSb and GaSb do, or as nearly as the contact allows", "AlGaSb₂ is an ordered crystal, which stands for the alloy with equal parts", "a parent compound's calculated gap is 0.2 to 0.4 eV too narrow, so this crystal's is probably narrower than the real alloy's"], "caution": "Some of these results are doubtful; see the notes after them.", "electron_barrier_eV": 0.36, "hole_barrier_eV": 0.48, "hse06_band_gap_eV": 0.85, "interface_energy_J_per_m2": 0.52, "interface_energy_with_no_reservoir_J_per_m2": 0.65, "values_are": "means over the cells", "cells_without_a_result": 0, "barrier_standard_error_eV": 0.1, "barrier_standard_error_is": "from the 0.14 eV by which such a contact's cells usually scatter", "chemical_potentials_against_the_elements_eV": {"Al": -0.3, "Ga": -0.23, "Sb": -0.23, "Mg": -0.19, "Cu": -0.1}, "cells": [{"contact_face": "(111)", "contact_strains_percent": [2.3, 0.0], "area_angstrom2": 107.2, "formula": "Al24Cu64Ga28Mg42Sb52", "electron_barrier_eV": 0.29, "hole_barrier_eV": 0.55, "interface_energy_J_per_m2": 0.48, "k_mesh": [4, 2, 1], "largest_force_eV_per_angstrom": 0.042, "relaxation_settled": true, "thickest_mixed_layer_angstrom": 2.4, "contact_atoms": 106, "contact_atoms_over_3.6_angstrom_from_the_semiconductors": 70, "structure_from_the_learned_potential": {"lattice_angstrom": [[-8.716, 0.0, 0.0], [-4.358, -12.304, 0.0], [1.89, 5.688, 42.728]], "species": ["Cu", "Cu", "Cu", "Cu", "Cu", "Cu", "Cu", "Cu", "Cu", "Cu", "Cu", "Cu", "Cu", "Cu", "Cu", "Mg", "Mg", "Mg", "Mg", "Mg", "Cu", "Cu", "Ga", "Cu", "Cu", "Cu", "Mg", "Mg", "Mg", "Mg", "Ga", "Sb", "Sb", "Ga", "Sb", "Ga", "Mg", "Sb", "Mg", "Sb", "Al", "Al", "Sb", "Sb", "Al", "Al", "Sb", "Ga", "Sb", "Sb", "Ga", "Sb", "Ga", "Sb", "Ga", "Sb", "Al", "Sb", "Al", "Sb", "Al", "Sb", "Al", "Ga", "Sb", "Ga", "Sb", "Ga", "Sb", "Ga", "Sb", "Sb", "Al", "Sb", "Al", "Sb", "Al", "Sb", "Al", "Ga", "Sb", "Ga", "Sb", "Ga", "Sb", "Ga", "Sb", "Sb", "Al", "Sb", "Al", "Sb", "Al", "Sb", "Al", "Ga", "Sb", "Ga", "Sb", "Ga", "Sb", "Ga", "Sb", "Al", "Sb", "Al", "Sb", "Sb", "Al", "Sb", "Al", "Sb", "Ga", "Ga", "Sb", "Ga", "Ga", "Sb", "Sb", "Al", "Al", "Sb", "Al", "Sb", "Sb", "Al", "Sb", "Sb", "Sb", "Mg", "Ga", "Ga", "Sb", "Ga", "Sb", "Mg", "Mg", "Mg", "Mg", "Mg", "Ga", "Cu", "Cu", "Cu", "Cu", "Mg", "Mg", "Mg", "Mg", "Mg", "Cu", "Cu", "Cu", "Cu", "Cu", "Cu", "Cu", "Cu", "Cu", "Cu", "Cu", "Cu", "Cu", "Cu", "Cu", "Mg", "Mg", "Mg", "Mg", "Mg", "Cu", "Cu", "Cu", "Cu", "Cu", "Mg", "Mg", "Mg", "Mg", "Mg", "Cu", "Cu", "Cu", "Cu", "Cu", "Cu", "Cu", "Cu", "Cu", "Cu", "Cu", "Cu", "Cu", "Cu", "Cu", "Mg", "Mg", "Mg", "Mg", "Mg", "Cu", "Cu", "Cu", "Cu", "Cu", "Mg", "Mg", "Mg", "Mg", "Mg"], "cartesian_positions_angstrom": [[-8.154, -12.22, -16.485], [-3.8, -2.433, -16.418], [-12.54, -12.229, -16.426], [-6.034, -1.17, -16.38], [-3.813, -4.856, -16.353], [-6.003, -11.001, -16.374], [-1.633, -3.646, -16.362], [-8.195, -2.412, -16.37], [-8.165, -7.335, -16.307], [-6.024, -6.07, -16.3], [-3.819, -9.756, -16.308], [-8.183, -9.786, -16.313], [-3.792, -7.323, -16.271], [-8.188, -4.875, -16.28], [-10.348, -8.57, -16.278], [-10.323, -11.1, -14.987], [-1.636, -1.179, -14.993], [-6.015, -3.47, -14.946], [-10.327, -6.133, -14.922], [-5.998, -8.529, -14.922], [-7.527, -11.212, -14.377], [-7.56, -1.149, -14.394], [-4.431, -1.199, -14.381], [-3.055, -3.524, -14.336], [-7.511, -6.215, -14.216], [-3.052, -8.539, -14.189], [-4.6, -5.888, -14.064], [-4.541, -10.998, -14.057], [-8.885, -3.567, -13.885], [-8.874, -8.674, -13.8], [-8.937, -6.176, -12.21], [-6.561, -4.438, -12.213], [-6.568, -10.178, -12.217], [-8.012, -0.628, -12.183], [-11.113, -10.301, -12.163], [-3.297, -7.263, -12.143], [-8.8, -12.024, -12.099], [-2.407, -4.561, -12.061], [-6.297, -7.309, -11.938], [-4.386, -1.471, -9.92], [-6.504, -3.084, -9.853], [-2.248, -3.038, -9.848], [-8.719, -7.576, -9.818], [-8.708, -1.574, -9.802], [-10.886, -9.177, -9.752], [-6.584, -9.257, -9.694], [-4.372, -7.691, -9.648], [-4.38, -0.086, -7.659], [-2.158, -4.565, -7.654], [-6.531, -4.586, -7.651], [-8.686, 0.007, -7.633], [-10.856, -10.786, -7.633], [-8.706, -6.109, -7.6], [-6.564, -10.842, -7.596], [-4.343, -6.058, -7.553], [-8.716, -7.684, -5.448], [-10.896, -9.228, -5.448], [-4.358, -7.684, -5.448], [-6.537, -9.228, -5.448], [-4.358, -1.532, -5.448], [-6.537, -3.076, -5.448], [-8.716, -1.532, -5.448], [-2.179, -3.076, -5.448], [-8.716, -6.152, -3.269], [-10.896, -10.772, -3.269], [-4.358, -6.152, -3.269], [-6.537, -10.772, -3.269], [-4.358, 0.0, -3.269], [-6.537, -4.62, -3.269], [0.0, 0.0, -3.269], [-2.179, -4.62, -3.269], [-8.716, -7.684, -1.09], [-10.896, -9.228, -1.09], [-4.358, -7.684, -1.09], [-6.537, -9.228, -1.09], [-4.358, -1.532, -1.09], [-6.537, -3.076, -1.09], [-8.716, -1.532, -1.09], [-2.179, -3.076, -1.09], [-8.716, -6.152, 1.09], [-10.896, -10.772, 1.09], [-4.358, -6.152, 1.09], [-6.537, -10.772, 1.09], [-4.358, 0.0, 1.09], [-6.537, -4.62, 1.09], [0.0, 0.0, 1.09], [-2.179, -4.62, 1.09], [-8.716, -7.684, 3.269], [-10.896, -9.228, 3.269], [-4.358, -7.684, 3.269], [-6.537, -9.228, 3.269], [-4.358, -1.532, 3.269], [-6.537, -3.076, 3.269], [-8.716, -1.532, 3.269], [-2.179, -3.076, 3.269], [-8.716, -6.152, 5.448], [-10.896, -10.772, 5.448], [-4.358, -6.152, 5.448], [-6.537, -10.772, 5.448], [-4.358, 0.0, 5.448], [-6.537, -4.62, 5.448], [0.0, 0.0, 5.448], [-2.179, -4.62, 5.448], [-6.53, -9.212, 7.593], [-8.72, -7.705, 7.62], [-2.189, -3.073, 7.61], [-4.351, -7.69, 7.634], [-4.374, -1.537, 7.633], [-10.9, -9.237, 7.628], [-8.717, -1.546, 7.639], [-6.545, -3.094, 7.628], [-6.511, -10.794, 9.728], [-8.738, -6.155, 9.784], [-8.736, -12.256, 9.783], [-2.192, -4.64, 9.781], [-8.693, -0.039, 9.841], [-4.374, -6.182, 9.835], [-6.547, -4.646, 9.822], [-10.929, -10.746, 9.83], [-2.053, -2.948, 11.814], [-6.569, -2.962, 11.878], [-4.315, -1.544, 11.902], [-6.532, -9.328, 11.914], [-8.751, -7.756, 11.952], [-8.671, -1.392, 12.114], [-10.948, -9.323, 12.101], [-4.393, -7.645, 12.105], [-1.97, -4.339, 14.082], [-6.485, -10.858, 14.104], [-6.813, -7.242, 14.173], [-4.276, -0.269, 14.226], [-4.211, -5.832, 14.252], [-6.5, -4.155, 14.264], [-10.012, -7.03, 14.288], [-10.88, -10.894, 14.305], [-8.691, -0.419, 14.885], [-4.22, -2.84, 15.826], [-8.59, -10.098, 15.988], [-4.067, -7.944, 16.041], [-8.48, -5.345, 16.069], [-1.195, -2.682, 16.266], [-5.582, -5.672, 16.289], [-5.504, -0.408, 16.311], [-5.688, -10.176, 16.407], [-9.898, -7.754, 16.471], [-2.717, -0.356, 16.904], [-7.082, -2.763, 16.901], [-2.732, -5.376, 16.998], [-11.464, -10.371, 17.061], [-7.046, -7.822, 17.158], [-4.877, -4.132, 18.264], [-2.726, -2.871, 18.264], [-9.228, -4.08, 18.299], [-4.918, -1.666, 18.318], [-7.055, -0.428, 18.342], [-7.028, -5.328, 18.373], [-4.902, -11.499, 18.376], [-4.856, -9.067, 18.399], [-9.247, -11.5, 18.395], [-9.229, -9.032, 18.43], [-11.399, -7.83, 18.416], [-7.067, -10.282, 18.442], [-4.873, -6.581, 18.437], [-9.257, -1.622, 18.421], [-9.246, -6.546, 18.47], [-7.05, -7.804, 20.013], [-2.691, -5.323, 19.921], [-7.057, -2.884, 19.878], [-2.722, -0.434, 19.892], [-11.404, -10.269, 19.967], [-8.478, -0.4, 20.375], [-8.518, -10.288, 20.412], [-4.14, -7.818, 20.398], [-8.48, -5.274, 20.377], [-4.153, -2.879, 20.316], [-5.584, -10.284, 20.892], [-9.949, -7.796, 20.897], [-5.578, -5.319, 20.863], [-1.231, -2.872, 20.851], [-5.592, -0.44, 20.879], [-7.762, -1.644, 22.38], [-7.761, -11.508, 22.401], [-3.399, -9.032, 22.399], [-7.768, -6.556, 22.37], [-3.414, -4.096, 22.336], [-1.229, -0.43, 22.382], [-9.943, -10.276, 22.401], [-5.582, -7.797, 22.387], [-9.94, -5.32, 22.364], [-5.585, -2.868, 22.366], [-12.128, -11.495, 22.39], [-7.77, -9.038, 22.386], [-3.398, -6.559, 22.378], [-7.757, -4.088, 22.395], [-3.409, -1.652, 22.362], [-5.584, -10.276, 23.881], [-9.939, -7.798, 23.88], [-5.578, -5.306, 23.854], [-1.226, -2.862, 23.888], [-5.586, -0.426, 23.902], [-7.027, -2.857, 24.408], [-2.676, -0.452, 24.411], [-11.373, -10.29, 24.388], [-7.05, -7.804, 24.356], [-2.668, -5.274, 24.357], [-8.47, -0.423, 24.859], [-8.477, -10.276, 24.835], [-4.114, -7.788, 24.794], [-8.478, -5.315, 24.809], [-4.108, -2.866, 24.852]]}, "structure_relaxed_in_r2scan": {"lattice_angstrom": [[-8.716, 0.0, 0.0], [-4.358, -12.304, 0.0], [1.868, 5.71, 42.739]], "species": ["Cu", "Cu", "Cu", "Cu", "Cu", "Cu", "Cu", "Cu", "Cu", "Cu", "Cu", "Cu", "Cu", "Cu", "Cu", "Mg", "Mg", "Mg", "Mg", "Mg", "Cu", "Cu", "Ga", "Cu", "Cu", "Cu", "Mg", "Mg", "Mg", "Mg", "Ga", "Sb", "Sb", "Ga", "Sb", "Ga", "Mg", "Sb", "Mg", "Sb", "Al", "Al", "Sb", "Sb", "Al", "Al", "Sb", "Ga", "Sb", "Sb", "Ga", "Sb", "Ga", "Sb", "Ga", "Sb", "Al", "Sb", "Al", "Sb", "Al", "Sb", "Al", "Ga", "Sb", "Ga", "Sb", "Ga", "Sb", "Ga", "Sb", "Sb", "Al", "Sb", "Al", "Sb", "Al", "Sb", "Al", "Ga", "Sb", "Ga", "Sb", "Ga", "Sb", "Ga", "Sb", "Sb", "Al", "Sb", "Al", "Sb", "Al", "Sb", "Al", "Ga", "Sb", "Ga", "Sb", "Ga", "Sb", "Ga", "Sb", "Al", "Sb", "Al", "Sb", "Sb", "Al", "Sb", "Al", "Sb", "Ga", "Ga", "Sb", "Ga", "Ga", "Sb", "Sb", "Al", "Al", "Sb", "Al", "Sb", "Sb", "Al", "Sb", "Sb", "Sb", "Mg", "Ga", "Ga", "Sb", "Ga", "Sb", "Mg", "Mg", "Mg", "Mg", "Mg", "Ga", "Cu", "Cu", "Cu", "Cu", "Mg", "Mg", "Mg", "Mg", "Mg", "Cu", "Cu", "Cu", "Cu", "Cu", "Cu", "Cu", "Cu", "Cu", "Cu", "Cu", "Cu", "Cu", "Cu", "Cu", "Mg", "Mg", "Mg", "Mg", "Mg", "Cu", "Cu", "Cu", "Cu", "Cu", "Mg", "Mg", "Mg", "Mg", "Mg", "Cu", "Cu", "Cu", "Cu", "Cu", "Cu", "Cu", "Cu", "Cu", "Cu", "Cu", "Cu", "Cu", "Cu", "Cu", "Mg", "Mg", "Mg", "Mg", "Mg", "Cu", "Cu", "Cu", "Cu", "Cu", "Mg", "Mg", "Mg", "Mg", "Mg"], "cartesian_positions_angstrom": [[-8.153, -12.218, -16.484], [-3.796, -2.453, -16.432], [-12.531, -12.228, -16.416], [-6.035, -1.177, -16.384], [-3.801, -4.875, -16.358], [-6.0, -11.006, -16.384], [-1.619, -3.654, -16.367], [-8.19, -2.421, -16.391], [-8.141, -7.347, -16.327], [-6.013, -6.08, -16.316], [-3.824, -9.755, -16.331], [-8.174, -9.787, -16.302], [-3.774, -7.334, -16.273], [-8.181, -4.886, -16.293], [-10.333, -8.568, -16.296], [-10.322, -11.086, -15.003], [-1.624, -1.185, -15.014], [-6.013, -3.488, -14.96], [-10.33, -6.138, -14.943], [-5.98, -8.533, -14.926], [-7.542, -11.22, -14.365], [-7.546, -1.154, -14.39], [-4.432, -1.218, -14.403], [-3.048, -3.524, -14.343], [-7.5, -6.231, -14.241], [-3.033, -8.571, -14.2], [-4.593, -5.894, -14.066], [-4.533, -10.994, -14.086], [-8.884, -3.567, -13.905], [-8.863, -8.657, -13.831], [-8.93, -6.176, -12.216], [-6.576, -4.423, -12.206], [-6.544, -10.234, -12.209], [-8.039, -0.587, -12.183], [-11.103, -10.327, -12.166], [-3.228, -7.262, -12.171], [-8.799, -12.039, -12.1], [-2.416, -4.552, -12.066], [-6.267, -7.325, -11.983], [-4.399, -1.473, -9.896], [-6.528, -3.082, -9.839], [-2.254, -3.039, -9.84], [-8.728, -7.58, -9.813], [-8.725, -1.559, -9.804], [-10.902, -9.181, -9.754], [-6.597, -9.271, -9.706], [-4.39, -7.689, -9.662], [-4.384, -0.078, -7.651], [-2.168, -4.577, -7.647], [-6.537, -4.593, -7.638], [-8.701, -0.001, -7.637], [-10.87, -10.792, -7.628], [-8.71, -6.113, -7.6], [-6.573, -10.842, -7.586], [-4.352, -6.072, -7.562], [-8.716, -7.684, -5.448], [-10.896, -9.228, -5.448], [-4.358, -7.684, -5.448], [-6.537, -9.228, -5.448], [-4.358, -1.532, -5.448], [-6.537, -3.076, -5.448], [-8.716, -1.532, -5.448], [-2.179, -3.076, -5.448], [-8.716, -6.152, -3.269], [-10.896, -10.772, -3.269], [-4.358, -6.152, -3.269], [-6.537, -10.772, -3.269], [-4.358, 0.0, -3.269], [-6.537, -4.62, -3.269], [0.0, 0.0, -3.269], [-2.179, -4.62, -3.269], [-8.716, -7.684, -1.09], [-10.896, -9.228, -1.09], [-4.358, -7.684, -1.09], [-6.537, -9.228, -1.09], [-4.358, -1.532, -1.09], [-6.537, -3.076, -1.09], [-8.716, -1.532, -1.09], [-2.179, -3.076, -1.09], [-8.716, -6.152, 1.09], [-10.896, -10.772, 1.09], [-4.358, -6.152, 1.09], [-6.537, -10.772, 1.09], [-4.358, 0.0, 1.09], [-6.537, -4.62, 1.09], [0.0, 0.0, 1.09], [-2.179, -4.62, 1.09], [-8.716, -7.684, 3.269], [-10.896, -9.228, 3.269], [-4.358, -7.684, 3.269], [-6.537, -9.228, 3.269], [-4.358, -1.532, 3.269], [-6.537, -3.076, 3.269], [-8.716, -1.532, 3.269], [-2.179, -3.076, 3.269], [-8.716, -6.152, 5.448], [-10.896, -10.772, 5.448], [-4.358, -6.152, 5.448], [-6.537, -10.772, 5.448], [-4.358, 0.0, 5.448], [-6.537, -4.62, 5.448], [0.0, 0.0, 5.448], [-2.179, -4.62, 5.448], [-6.524, -9.208, 7.599], [-8.715, -7.693, 7.615], [-2.182, -3.079, 7.623], [-4.348, -7.678, 7.624], [-4.366, -1.528, 7.626], [-10.895, -9.228, 7.633], [-8.712, -1.542, 7.629], [-6.538, -3.091, 7.632], [-6.5, -10.8, 9.721], [-8.724, -6.166, 9.789], [-8.721, -12.258, 9.78], [-2.184, -4.656, 9.785], [-8.684, -0.033, 9.825], [-4.368, -6.185, 9.828], [-6.54, -4.654, 9.813], [-10.917, -10.754, 9.823], [-2.043, -2.948, 11.81], [-6.553, -2.974, 11.875], [-4.306, -1.536, 11.892], [-6.521, -9.331, 11.914], [-8.732, -7.742, 11.97], [-8.66, -1.384, 12.087], [-10.924, -9.337, 12.106], [-4.373, -7.637, 12.094], [-1.935, -4.324, 14.096], [-6.487, -10.858, 14.104], [-6.793, -7.256, 14.215], [-4.256, -0.275, 14.227], [-4.177, -5.84, 14.28], [-6.465, -4.128, 14.288], [-10.107, -7.072, 14.306], [-10.868, -10.93, 14.314], [-8.699, -0.444, 14.896], [-4.205, -2.826, 15.829], [-8.591, -10.097, 16.011], [-4.077, -7.933, 16.077], [-8.479, -5.356, 16.063], [-1.207, -2.678, 16.268], [-5.576, -5.665, 16.3], [-5.531, -0.405, 16.304], [-5.696, -10.146, 16.397], [-9.893, -7.778, 16.494], [-2.724, -0.346, 16.915], [-7.082, -2.761, 16.892], [-2.742, -5.379, 17.024], [-11.456, -10.343, 17.07], [-7.053, -7.817, 17.173], [-4.877, -4.122, 18.264], [-2.731, -2.864, 18.279], [-9.22, -4.082, 18.309], [-4.928, -1.663, 18.314], [-7.055, -0.425, 18.35], [-7.024, -5.325, 18.378], [-4.902, -11.492, 18.378], [-4.86, -9.064, 18.409], [-9.244, -11.506, 18.403], [-9.222, -9.033, 18.471], [-11.4, -7.824, 18.445], [-7.071, -10.296, 18.437], [-4.884, -6.567, 18.453], [-9.259, -1.617, 18.393], [-9.259, -6.539, 18.468], [-7.05, -7.805, 20.01], [-2.691, -5.329, 19.923], [-7.05, -2.884, 19.86], [-2.719, -0.433, 19.888], [-11.403, -10.263, 19.96], [-8.487, -0.417, 20.363], [-8.504, -10.297, 20.439], [-4.154, -7.821, 20.401], [-8.478, -5.285, 20.379], [-4.157, -2.872, 20.314], [-5.592, -10.279, 20.902], [-9.951, -7.797, 20.907], [-5.584, -5.316, 20.877], [-1.243, -2.87, 20.85], [-5.6, -0.443, 20.887], [-7.77, -1.648, 22.378], [-7.771, -11.516, 22.414], [-3.397, -9.024, 22.39], [-7.77, -6.552, 22.38], [-3.419, -4.089, 22.347], [-1.231, -0.419, 22.382], [-9.948, -10.277, 22.406], [-5.592, -7.796, 22.401], [-9.941, -5.317, 22.36], [-5.59, -2.872, 22.362], [-12.132, -11.504, 22.391], [-7.774, -9.032, 22.405], [-3.404, -6.556, 22.371], [-7.768, -4.081, 22.389], [-3.406, -1.656, 22.362], [-5.595, -10.264, 23.888], [-9.938, -7.786, 23.887], [-5.586, -5.3, 23.864], [-1.232, -2.86, 23.89], [-5.586, -0.425, 23.904], [-7.027, -2.851, 24.405], [-2.68, -0.454, 24.417], [-11.387, -10.278, 24.375], [-7.058, -7.788, 24.375], [-2.672, -5.276, 24.347], [-8.488, -0.421, 24.861], [-8.487, -10.268, 24.853], [-4.117, -7.769, 24.805], [-8.493, -5.307, 24.82], [-4.12, -2.858, 24.864]]}}, {"contact_face": "(110)", "contact_strains_percent": [2.3, 2.1], "area_angstrom2": 107.2, "formula": "Al24Cu67Ga25Mg38Sb52", "electron_barrier_eV": 0.43, "hole_barrier_eV": 0.41, "interface_energy_J_per_m2": 0.56, "k_mesh": [4, 2, 1], "largest_force_eV_per_angstrom": 0.035, "relaxation_settled": true, "thickest_mixed_layer_angstrom": 1.3, "contact_atoms": 105, "contact_atoms_over_3.6_angstrom_from_the_semiconductors": 67, "structure_from_the_learned_potential": {"lattice_angstrom": [[8.716, 0.0, 0.0], [0.0, 12.304, 0.0], [-1.372, 1.55, 41.54]], "species": ["Mg", "Mg", "Cu", "Mg", "Cu", "Cu", "Cu", "Cu", "Mg", "Mg", "Cu", "Mg", "Cu", "Cu", "Cu", "Cu", "Cu", "Cu", "Mg", "Mg", "Mg", "Cu", "Cu", "Cu", "Cu", "Cu", "Mg", "Cu", "Mg", "Mg", "Ga", "Ga", "Cu", "Sb", "Sb", "Sb", "Sb", "Mg", "Sb", "Al", "Sb", "Sb", "Sb", "Al", "Al", "Al", "Sb", "Ga", "Ga", "Ga", "Sb", "Sb", "Sb", "Ga", "Sb", "Al", "Sb", "Al", "Sb", "Al", "Sb", "Al", "Ga", "Sb", "Ga", "Sb", "Ga", "Sb", "Ga", "Sb", "Sb", "Al", "Sb", "Al", "Sb", "Al", "Sb", "Al", "Ga", "Sb", "Ga", "Sb", "Ga", "Sb", "Ga", "Sb", "Sb", "Al", "Sb", "Al", "Sb", "Al", "Sb", "Al", "Ga", "Sb", "Ga", "Sb", "Ga", "Sb", "Ga", "Sb", "Sb", "Sb", "Al", "Al", "Sb", "Al", "Sb", "Al", "Ga", "Ga", "Sb", "Sb", "Ga", "Sb", "Sb", "Ga", "Sb", "Al", "Al", "Sb", "Al", "Al", "Sb", "Sb", "Mg", "Ga", "Sb", "Sb", "Sb", "Sb", "Ga", "Ga", "Mg", "Cu", "Cu", "Cu", "Cu", "Mg", "Cu", "Cu", "Mg", "Mg", "Mg", "Mg", "Cu", "Cu", "Cu", "Cu", "Cu", "Cu", "Mg", "Cu", "Cu", "Cu", "Cu", "Cu", "Mg", "Mg", "Mg", "Mg", "Cu", "Mg", "Cu", "Cu", "Cu", "Cu", "Cu", "Cu", "Cu", "Cu", "Cu", "Mg", "Mg", "Mg", "Cu", "Cu", "Cu", "Mg", "Mg", "Mg", "Cu", "Cu", "Cu", "Cu", "Cu", "Cu", "Cu", "Cu", "Cu", "Mg", "Mg", "Mg", "Cu", "Cu", "Cu", "Mg", "Mg", "Mg", "Cu", "Cu", "Cu", "Cu", "Cu", "Cu"], "cartesian_positions_angstrom": [[0.416, 2.958, -16.02], [6.265, 7.056, -16.001], [1.938, 5.523, -15.998], [3.446, 8.135, -15.987], [3.375, 3.47, -15.977], [0.482, 7.595, -15.982], [7.746, 9.67, -15.961], [6.291, 11.718, -15.948], [6.281, 4.028, -15.98], [0.477, 12.215, -15.936], [4.809, 1.429, -15.934], [3.402, 11.219, -15.905], [1.237, 9.672, -14.801], [6.973, 1.452, -14.75], [2.604, 1.428, -14.734], [8.529, 5.536, -14.703], [4.085, 5.47, -14.706], [5.618, 9.756, -14.644], [7.737, 8.148, -13.706], [1.989, 6.993, -13.682], [1.866, 3.937, -13.652], [7.68, 3.51, -13.609], [3.426, 9.631, -13.597], [6.287, 5.547, -13.603], [4.858, 7.605, -13.567], [0.404, 1.446, -13.547], [4.812, 2.976, -13.542], [1.892, 11.669, -13.523], [7.747, 11.244, -13.432], [4.713, 12.062, -13.16], [8.499, 5.525, -12.281], [4.054, 5.558, -12.268], [5.638, 9.613, -12.218], [1.188, 9.382, -12.192], [6.903, 1.465, -12.064], [2.546, 1.518, -12.057], [6.418, 7.176, -11.332], [3.621, 8.127, -11.186], [4.339, 10.916, -10.051], [6.622, 3.008, -9.865], [8.531, 11.214, -9.837], [4.366, 4.468, -9.829], [0.094, 4.526, -9.82], [2.218, 2.915, -9.783], [6.567, 9.421, -9.682], [1.946, 9.745, -9.5], [2.201, 7.712, -7.731], [4.402, 6.13, -7.681], [0.021, 6.157, -7.667], [4.377, 12.266, -7.657], [6.487, 1.581, -7.62], [6.557, 7.702, -7.622], [2.177, 1.475, -7.58], [8.644, 0.079, -7.51], [8.716, 10.772, -5.448], [6.537, 9.228, -5.448], [8.716, 4.62, -5.448], [6.537, 3.076, -5.448], [4.358, 10.772, -5.448], [2.179, 9.228, -5.448], [4.358, 4.62, -5.448], [2.179, 3.076, -5.448], [8.716, 0.0, -3.269], [6.537, 7.684, -3.269], [8.716, 6.152, -3.269], [6.537, 1.532, -3.269], [4.358, 0.0, -3.269], [2.179, 7.684, -3.269], [4.358, 6.152, -3.269], [2.179, 1.532, -3.269], [8.716, 10.772, -1.09], [6.537, 9.228, -1.09], [8.716, 4.62, -1.09], [6.537, 3.076, -1.09], [4.358, 10.772, -1.09], [2.179, 9.228, -1.09], [4.358, 4.62, -1.09], [2.179, 3.076, -1.09], [8.716, 0.0, 1.09], [6.537, 7.684, 1.09], [8.716, 6.152, 1.09], [6.537, 1.532, 1.09], [4.358, 0.0, 1.09], [2.179, 7.684, 1.09], [4.358, 6.152, 1.09], [2.179, 1.532, 1.09], [8.716, 10.772, 3.269], [6.537, 9.228, 3.269], [8.716, 4.62, 3.269], [6.537, 3.076, 3.269], [4.358, 10.772, 3.269], [2.179, 9.228, 3.269], [4.358, 4.62, 3.269], [2.179, 3.076, 3.269], [8.716, 0.0, 5.448], [6.537, 7.684, 5.448], [8.716, 6.152, 5.448], [6.537, 1.532, 5.448], [4.358, 0.0, 5.448], [2.179, 7.684, 5.448], [4.358, 6.152, 5.448], [2.179, 1.532, 5.448], [0.003, 4.566, 7.576], [4.364, 4.568, 7.598], [2.154, 9.275, 7.589], [6.535, 9.256, 7.604], [4.354, 10.764, 7.619], [6.541, 3.017, 7.662], [8.699, 10.807, 7.669], [2.192, 3.02, 7.661], [8.661, 6.302, 9.562], [4.291, 6.156, 9.7], [2.159, 7.733, 9.737], [6.458, 7.725, 9.766], [4.409, 12.207, 9.855], [2.226, 1.44, 9.899], [6.542, 1.482, 9.912], [0.017, 12.244, 9.948], [8.651, 4.632, 11.559], [2.2, 3.307, 11.809], [6.325, 3.344, 11.823], [4.262, 4.957, 12.016], [2.283, 9.056, 12.054], [6.63, 9.024, 12.104], [4.446, 10.638, 12.121], [0.08, 10.59, 12.129], [3.726, 1.212, 13.457], [0.447, 5.778, 13.826], [2.674, 7.347, 14.229], [6.873, 7.307, 14.277], [1.332, 2.709, 14.387], [5.876, 2.884, 14.469], [8.494, 11.191, 14.693], [4.152, 11.161, 14.776], [4.781, 5.534, 15.608], [1.888, 5.016, 15.796], [3.511, 3.015, 15.897], [0.475, 7.116, 15.905], [4.937, 0.913, 15.955], [7.846, 1.375, 15.988], [6.377, 11.206, 15.982], [7.773, 9.154, 15.963], [1.938, 9.646, 15.975], [4.904, 8.713, 16.01], [2.08, 0.371, 16.045], [7.825, 4.529, 16.045], [2.71, 7.099, 16.992], [8.613, 11.207, 17.069], [7.01, 7.09, 17.054], [1.348, 2.967, 17.102], [5.659, 2.998, 17.128], [4.212, 11.18, 17.171], [3.472, 4.56, 18.246], [4.873, 7.075, 18.26], [6.356, 5.055, 18.304], [7.853, 3.001, 18.32], [0.571, 0.941, 18.34], [3.442, 9.129, 18.333], [0.59, 5.586, 18.33], [0.508, 8.62, 18.349], [3.526, 1.492, 18.372], [6.362, 0.419, 18.389], [2.021, 11.185, 18.377], [6.394, 9.686, 18.389], [8.546, 11.201, 19.528], [2.713, 7.083, 19.473], [5.667, 3.004, 19.539], [4.185, 11.176, 19.583], [7.061, 7.112, 19.493], [1.3, 2.999, 19.524], [6.373, 11.2, 20.771], [0.543, 7.091, 20.724], [3.471, 3.004, 20.742], [7.845, 1.472, 20.759], [2.017, 9.659, 20.754], [4.912, 5.561, 20.715], [4.919, 0.947, 20.769], [7.816, 9.144, 20.748], [2.013, 5.049, 20.723], [2.005, 0.425, 20.758], [4.89, 8.612, 20.747], [7.804, 4.532, 20.73], [4.2, 11.204, 21.994], [7.086, 7.092, 21.934], [1.288, 3.003, 21.955], [8.56, 11.197, 21.946], [2.731, 7.106, 21.925], [5.636, 2.999, 21.96], [2.02, 11.208, 23.174], [4.911, 7.093, 23.143], [7.813, 2.99, 23.155], [3.468, 1.463, 23.174], [6.38, 9.669, 23.157], [0.568, 5.559, 23.139], [0.559, 0.947, 23.162], [3.463, 9.148, 23.167], [6.358, 5.048, 23.144], [6.356, 0.431, 23.176], [0.547, 8.62, 23.161], [3.448, 4.524, 23.146], [8.546, 11.196, 24.353], [2.74, 7.08, 24.368], [5.616, 3.007, 24.38], [4.186, 11.202, 24.427], [7.09, 7.094, 24.375], [1.272, 2.986, 24.383]]}, "structure_relaxed_in_r2scan": {"lattice_angstrom": [[8.716, 0.0, 0.0], [0.0, 12.304, 0.0], [-1.385, 1.555, 41.558]], "species": ["Mg", "Mg", "Cu", "Mg", "Cu", "Cu", "Cu", "Cu", "Mg", "Mg", "Cu", "Mg", "Cu", "Cu", "Cu", "Cu", "Cu", "Cu", "Mg", "Mg", "Mg", "Cu", "Cu", "Cu", "Cu", "Cu", "Mg", "Cu", "Mg", "Mg", "Ga", "Ga", "Cu", "Sb", "Sb", "Sb", "Sb", "Mg", "Sb", "Al", "Sb", "Sb", "Sb", "Al", "Al", "Al", "Sb", "Ga", "Ga", "Ga", "Sb", "Sb", "Sb", "Ga", "Sb", "Al", "Sb", "Al", "Sb", "Al", "Sb", "Al", "Ga", "Sb", "Ga", "Sb", "Ga", "Sb", "Ga", "Sb", "Sb", "Al", "Sb", "Al", "Sb", "Al", "Sb", "Al", "Ga", "Sb", "Ga", "Sb", "Ga", "Sb", "Ga", "Sb", "Sb", "Al", "Sb", "Al", "Sb", "Al", "Sb", "Al", "Ga", "Sb", "Ga", "Sb", "Ga", "Sb", "Ga", "Sb", "Sb", "Sb", "Al", "Al", "Sb", "Al", "Sb", "Al", "Ga", "Ga", "Sb", "Sb", "Ga", "Sb", "Sb", "Ga", "Sb", "Al", "Al", "Sb", "Al", "Al", "Sb", "Sb", "Mg", "Ga", "Sb", "Sb", "Sb", "Sb", "Ga", "Ga", "Mg", "Cu", "Cu", "Cu", "Cu", "Mg", "Cu", "Cu", "Mg", "Mg", "Mg", "Mg", "Cu", "Cu", "Cu", "Cu", "Cu", "Cu", "Mg", "Cu", "Cu", "Cu", "Cu", "Cu", "Mg", "Mg", "Mg", "Mg", "Cu", "Mg", "Cu", "Cu", "Cu", "Cu", "Cu", "Cu", "Cu", "Cu", "Cu", "Mg", "Mg", "Mg", "Cu", "Cu", "Cu", "Mg", "Mg", "Mg", "Cu", "Cu", "Cu", "Cu", "Cu", "Cu", "Cu", "Cu", "Cu", "Mg", "Mg", "Mg", "Cu", "Cu", "Cu", "Mg", "Mg", "Mg", "Cu", "Cu", "Cu", "Cu", "Cu", "Cu"], "cartesian_positions_angstrom": [[0.439, 2.96, -16.025], [6.271, 7.053, -15.999], [1.943, 5.516, -16.018], [3.455, 8.121, -15.994], [3.384, 3.466, -16.003], [0.494, 7.594, -15.996], [7.745, 9.67, -15.974], [6.292, 11.711, -15.958], [6.286, 4.04, -15.99], [0.49, 12.21, -15.949], [4.817, 1.436, -15.942], [3.411, 11.217, -15.926], [1.253, 9.668, -14.835], [6.972, 1.47, -14.765], [2.619, 1.422, -14.747], [8.514, 5.533, -14.736], [4.095, 5.473, -14.728], [5.63, 9.757, -14.641], [7.751, 8.136, -13.722], [1.988, 6.984, -13.685], [1.873, 3.939, -13.661], [7.696, 3.518, -13.623], [3.433, 9.635, -13.626], [6.285, 5.547, -13.604], [4.845, 7.612, -13.601], [0.412, 1.458, -13.571], [4.824, 2.994, -13.548], [1.886, 11.672, -13.554], [7.753, 11.243, -13.457], [4.726, 12.068, -13.197], [8.536, 5.54, -12.315], [4.063, 5.54, -12.29], [5.628, 9.602, -12.222], [1.206, 9.408, -12.227], [6.927, 1.477, -12.077], [2.558, 1.515, -12.075], [6.416, 7.165, -11.357], [3.608, 8.108, -11.221], [4.35, 10.928, -10.054], [6.612, 3.011, -9.871], [8.516, 11.182, -9.822], [4.354, 4.482, -9.826], [0.074, 4.548, -9.828], [2.195, 2.917, -9.792], [6.554, 9.389, -9.663], [1.967, 9.725, -9.51], [2.184, 7.706, -7.714], [4.376, 6.12, -7.676], [0.01, 6.145, -7.665], [4.382, 12.259, -7.654], [6.48, 1.582, -7.616], [6.538, 7.68, -7.61], [2.177, 1.469, -7.582], [8.638, 0.082, -7.51], [8.716, 10.772, -5.448], [6.537, 9.228, -5.448], [8.716, 4.62, -5.448], [6.537, 3.076, -5.448], [4.358, 10.772, -5.448], [2.179, 9.228, -5.448], [4.358, 4.62, -5.448], [2.179, 3.076, -5.448], [8.716, 0.0, -3.269], [6.537, 7.684, -3.269], [8.716, 6.152, -3.269], [6.537, 1.532, -3.269], [4.358, 0.0, -3.269], [2.179, 7.684, -3.269], [4.358, 6.152, -3.269], [2.179, 1.532, -3.269], [8.716, 10.772, -1.09], [6.537, 9.228, -1.09], [8.716, 4.62, -1.09], [6.537, 3.076, -1.09], [4.358, 10.772, -1.09], [2.179, 9.228, -1.09], [4.358, 4.62, -1.09], [2.179, 3.076, -1.09], [8.716, 0.0, 1.09], [6.537, 7.684, 1.09], [8.716, 6.152, 1.09], [6.537, 1.532, 1.09], [4.358, 0.0, 1.09], [2.179, 7.684, 1.09], [4.358, 6.152, 1.09], [2.179, 1.532, 1.09], [8.716, 10.772, 3.269], [6.537, 9.228, 3.269], [8.716, 4.62, 3.269], [6.537, 3.076, 3.269], [4.358, 10.772, 3.269], [2.179, 9.228, 3.269], [4.358, 4.62, 3.269], [2.179, 3.076, 3.269], [8.716, 0.0, 5.448], [6.537, 7.684, 5.448], [8.716, 6.152, 5.448], [6.537, 1.532, 5.448], [4.358, 0.0, 5.448], [2.179, 7.684, 5.448], [4.358, 6.152, 5.448], [2.179, 1.532, 5.448], [0.0, 4.578, 7.577], [4.364, 4.578, 7.584], [2.154, 9.277, 7.599], [6.536, 9.269, 7.604], [4.351, 10.779, 7.618], [6.539, 3.021, 7.665], [8.704, 10.817, 7.659], [2.191, 3.028, 7.66], [8.659, 6.3, 9.577], [4.304, 6.16, 9.682], [2.164, 7.722, 9.74], [6.458, 7.731, 9.757], [4.394, 12.208, 9.863], [2.214, 1.446, 9.879], [6.543, 1.471, 9.9], [0.017, 12.235, 9.945], [8.644, 4.635, 11.581], [2.208, 3.315, 11.791], [6.32, 3.315, 11.818], [4.281, 4.956, 11.982], [2.256, 9.056, 12.059], [6.625, 9.039, 12.098], [4.425, 10.644, 12.114], [0.062, 10.62, 12.135], [3.778, 1.198, 13.49], [0.43, 5.813, 13.845], [2.672, 7.353, 14.245], [6.87, 7.347, 14.286], [1.384, 2.68, 14.376], [5.898, 2.879, 14.49], [8.568, 11.214, 14.724], [4.163, 11.125, 14.799], [4.79, 5.526, 15.652], [1.889, 4.998, 15.777], [3.517, 3.01, 15.899], [0.478, 7.125, 15.93], [4.936, 0.901, 15.987], [7.862, 1.357, 15.992], [6.385, 11.19, 16.005], [7.796, 9.16, 15.974], [1.942, 9.64, 15.972], [4.898, 8.707, 16.019], [2.081, 0.357, 16.038], [7.825, 4.518, 16.045], [2.706, 7.086, 17.006], [8.597, 11.2, 17.099], [7.014, 7.093, 17.068], [1.346, 2.959, 17.107], [5.65, 2.972, 17.15], [4.219, 11.176, 17.19], [3.47, 4.559, 18.245], [4.876, 7.074, 18.276], [6.358, 5.045, 18.308], [7.858, 2.996, 18.324], [0.572, 0.93, 18.355], [3.455, 9.129, 18.344], [0.585, 5.584, 18.32], [0.518, 8.626, 18.35], [3.522, 1.482, 18.37], [6.371, 0.417, 18.396], [2.02, 11.181, 18.382], [6.391, 9.678, 18.398], [8.535, 11.187, 19.529], [2.718, 7.083, 19.488], [5.666, 3.0, 19.555], [4.19, 11.18, 19.579], [7.065, 7.103, 19.503], [1.304, 2.988, 19.529], [6.367, 11.201, 20.786], [0.536, 7.08, 20.722], [3.473, 3.007, 20.735], [7.855, 1.488, 20.766], [2.021, 9.653, 20.759], [4.915, 5.56, 20.702], [4.918, 0.944, 20.784], [7.826, 9.135, 20.766], [1.999, 5.042, 20.712], [2.004, 0.434, 20.76], [4.896, 8.606, 20.755], [7.808, 4.534, 20.719], [4.194, 11.203, 22.001], [7.077, 7.088, 21.944], [1.29, 3.001, 21.959], [8.561, 11.188, 21.948], [2.716, 7.096, 21.93], [5.637, 2.997, 21.965], [2.015, 11.215, 23.19], [4.899, 7.089, 23.155], [7.807, 2.992, 23.158], [3.462, 1.476, 23.181], [6.379, 9.675, 23.162], [0.569, 5.56, 23.141], [0.561, 0.948, 23.16], [3.465, 9.14, 23.161], [6.351, 5.044, 23.147], [6.369, 0.437, 23.177], [0.548, 8.617, 23.172], [3.443, 4.525, 23.143], [8.535, 11.202, 24.354], [2.737, 7.094, 24.382], [5.616, 3.0, 24.391], [4.176, 11.191, 24.431], [7.087, 7.093, 24.373], [1.259, 2.984, 24.388]]}}], "notes_on_the_results": {"notes": ["in 1 of its 2 cells the two crystals have mixed, so the interface isn't abrupt: the barrier there is that of the mixed layer found, and not of the contact's own crystal and face, and the interface energy includes the heat of that reaction, as far as this thin cell and short search let it go", "the search could add or remove atoms at the chemical potentials given, as if from a reservoir, and the interface energy includes what that gained; had the two crystals been their only source, with pure elements left over or the alloy's proportions shifted, the same cells would give 0.65 J/m², or less if those elements reacted in turn"]}, "run_times": ["structure search with the learned potential PET-MAD, 2 runs (206 to 210 atoms): 1,131 to 1,388 s each on 16 vCPUs (AMD EPYC).", "r²SCAN relaxation in our DFT code, 2 runs (206 to 210 atoms): 167 to 227 s each on 60 vCPUs (AMD EPYC, Intel Xeon).", "r²SCAN single point in our DFT code (210 atoms): 729 s on 60 vCPUs (AMD EPYC).", "r²SCAN single point in our DFT code (206 atoms): 206 s on 60 vCPUs (Intel Xeon)."]}